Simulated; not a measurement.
{"formula": "La4Si2O7Se3", "space_group": "I4_1/amd", "property": "point defect", "of": {"defect": "Se vacancy", "site": ["Se", "4a", 0, 0.75, 0.125]}, "method": {"name": "r²SCAN supercell at one k-point, searched from several starting structures in PBEsol, corrected for its size, and set against HSE06's band edges", "program": "VASP 6.6.1, with our DFT code for the band edges and the permittivity, and pydefect 0.10.1 for the correction", "known_error": "Seven anion vacancies' levels were 0.6 eV from measured ones on average; formation energies were 0.5 eV off for Schottky and Frenkel pairs, nearly all in halides, and a like calculation of neutral oxygen vacancies was 0.8 eV off."}, "notes": ["The remaining notes are on the crystal's structure and ground state.", "The gap in r²SCAN is typically 20 to 30% too narrow, by our tests."], "caution": "Some of these results are doubtful; see the notes after them.", "values": {"host_band_gap_eV": 3.33, "stable_charges": [2, 1, 0], "further_charges_may_be_stable": true, "transition_levels": [{"charges": "+2/+1", "above_valence_band_eV": 2.01, "below_conduction_band_eV": 1.32}, {"charges": "+1/0", "above_valence_band_eV": 2.8, "below_conduction_band_eV": 0.53}], "formation_energy_with_fermi_level_at_valence_band_top_eV": {"+2": -2.2, "+1": -0.19, "0": 2.61}, "formation_energy_with_fermi_level_in_mid_gap_eV": 1.13, "growth_for_these_energies": {"favours_the_defect": "most", "chemical_potentials_from_elements_at_0_K_eV": {"Se": -1.78}, "in_equilibrium_with": ["elemental Si", "solid La₂Se₃ (structure by analogy)", "solid La₂SiO₄Se from the Materials Project"]}, "opposite_growth": {"chemical_potentials_from_elements_at_0_K_eV": {"Se": -0.18}, "in_equilibrium_with": ["solid SiO₂ from the Materials Project", "solid La₂SiO₄Se from the Materials Project", "solid LaSe₂ from the Materials Project"], "adds_to_formation_energy_eV": 1.6}, "unpaired_electrons": {"+2": 0, "+1": 1, "0": 0}, "capture_of_a_carrier": {"charge_before": 1, "captures": "hole", "zero_phonon_line_eV": 2.01, "relaxation_energy_eV": 0.7, "mean_phonon_energy_meV": 40, "huang_rhys_factor": 17.7, "classical_barrier_to_nonradiative_capture_eV": 0.61, "emission_peak_if_radiative_eV": 1.31, "emission_width_at_300_K_eV": 0.49}}, "structure": {"origin_choice": 2, "cell": {"a": 12.307, "c": 14.75}, "sites": [["La", "16g", 0.1719, 0.4219, 0.875], ["La", "16h", 0, 0.0094, 0.3343], ["Si", "16h", 0, 0.1266, 0.0944], ["O", "8e", 0, 0.25, 0.1376], ["O", "16h", 0, 0.0274, 0.1698], ["O", "32i", 0.1155, 0.1098, 0.0421], ["Se", "4a", 0, 0.75, 0.125], ["Se", "4b", 0, 0.25, 0.375], ["Se", "16f", 0.3529, 0, 0]], "relaxed_in": "r²SCAN", "starting_structure": "a calculated one from the Materials Project"}, "ground_state": {"method": "r²SCAN", "program": "our DFT code", "energy_above_hull_meV_per_atom": 0, "magnetic_order": "none"}, "notes_on_the_results": {"notes": ["Charges from +2 to 0 were calculated, in a supercell of 64 atoms whose images lie 11.4 Å apart. There, at one mean-value k-point, away from Γ, VASP relaxed seven defect structures with PBEsol, and then, with r²SCAN, the best at each charge that the defect held. A relaxation stops, often at its first step in the second functional, once it is predicted to gain under 4 meV more in the first or 8 meV in the second, and that gain is counted. One that runs out of steps may have up to 50 meV left. The size correction (after Kumagai and Oba) uses a static permittivity of 17.6 to 18.1 by axis. Of three sites it is on the one that is lowest at a charge of +2, by 0.81 and 0.99 eV in PBEsol. Its other charges were started only there, and on another site its levels may differ.", "Aligned by the mean electrostatic potential, HSE06's valence-band top lies 0.29 eV below r²SCAN's, and its conduction-band bottom 0.32 eV above r²SCAN's, whose gap is 2.73 eV with the supercell's settings. Unless it is said below, a deep level stays put while those edges move, so its depth changes by that edge's shift.", "At a charge of +2, its 4 nearest La (at first 2.99 Å away) move about 0.15 Å outwards, its 12 nearest O (at first 3.33 to 3.48 Å away) move about 0.15 Å inwards, and its 4 nearest Si (at first 3.57 Å away) move about 0.1 Å inwards. At a charge of +1, with one unpaired electron and 73% of the atoms' spin on four La, its 4 nearest La (at first 2.99 Å away) move about 0.05 Å outwards, its 12 nearest O (at first 3.33 to 3.48 Å away) move about 0.1 Å inwards, and its 4 nearest Si (at first 3.57 Å away) move about 0.05 Å inwards. At a charge of 0, its 4 nearest La (at first 2.99 Å away) move about 0.05 Å inwards, its 12 nearest O (at first 3.33 to 3.48 Å away) move about 0.05 Å inwards, and its 4 nearest Si (at first 3.57 Å away) move by under 0.05 Å on average.", "At a charge of +1 the defect can capture a hole from the valence-band top, which frees 2.01 eV. The atoms then move, by 3.5 amu^½ Å in mass-weighted distance, and give 0.70 eV to phonons, so the emission peaks at 1.31 eV. Of that relaxation, 0.29 eV is the correction for the cell's size, mostly for the ions' polarisation beyond it. The motion and its forces are only those within the cell. By the forces that set off that motion, the phonons' mean energy is 40 meV, and so the Huang–Rhys factor is 18. That makes the band 0.39 eV wide at half its height in the cold, and 0.49 eV at 300 K. The two states' parabolas cross 0.61 eV up, which is the classical barrier to capture without light. Any error in HSE06's gap passes into these energies. Stiff modes rule the phonons' mean energy, so the Huang–Rhys factor is a lower bound. The hole is taken from its band's edge, though by this method it first traps itself in this crystal, by 0.52 eV, which would lower the zero-phonon line by as much. In our tests in GaN, this method's emission peaks were 0.15 to 0.9 eV too low.", "Much of the conduction-band bottom lies on La, whose 4f levels r²SCAN misplaces, so the defect's levels are less sure than usual. No run was made at a negative charge, since the search stops where PBEsol shows no level of the defect's own for more electrons, so such a state isn't ruled out.", "O₂ is taken as no richer than at 1000 K and 1 bar, and all else is at 0 K. With the Fermi level less than 1.10 eV above the valence-band top its energy is below zero, so it would form until it had pushed the Fermi level back.", "HSE06 often makes so wide a gap too narrow, by a few tenths of an eV or, in the widest, by over 2 eV, so levels may lie further from one edge or both than is given, and one just inside the true gap may be missed. The edges' error also passes into the formation energies of charged states, and of those with a shallow or localised carrier."]}, "run_times": {"this_property": ["Our DFT code, r²SCAN single point (64 atoms, 2×2×2 k-mesh): 23 s on 4 vCPUs (AMD EPYC).", "Our DFT code, HSE06 single point with band energies (64 atoms, 2×2×2 k-mesh, bands at 1 k-point): 14 min on 32 vCPUs (AMD EPYC).", "Our DFT code, r²SCAN single point with band energies (64 atoms, 16 k-points, bands at 4 k-points): 23 s on 16 vCPUs (AMD EPYC).", "Our DFT code, r²SCAN DFPT Γ-point phonons, permittivity and Born charges with their ground state (64 atoms, 16 k-points, further k-points of its own for the field's response): 5.2 min on 16 vCPUs (AMD EPYC).", "pydefect, finite-size charge corrections, 9 runs: 2 to 3 s each on 4 vCPUs (AMD EPYC), summing to 22 s.", "Its runs, timed or not, include those on the perfect crystal, and any on an element, but not those behind its hull of competing phases."]}}